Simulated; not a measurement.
{"formula": "SrBiGaO5", "space_group": "C2/c", "property": "relaxed structure and formation energy", "method": {"name": "r²SCAN", "program": "dft", "known_error": "On oxides and halides in our tests, it missed measured formation enthalpies by 0.07 eV per atom and volumes by 1% on average. Its competing phases and elements may have used one too. Put on one zero, their energies agreed within 0.13 meV per atom in nine of ten, but about one magnetic run in fifty ended in another state."}, "notes": ["A learned potential took the relaxation's first steps, and DFT finished it. No distortion of lower symmetry was looked for, except any that an order of spins or orbitals brings, so the crystal may be unstable against one.", "The values with spin–orbit coupling rest on a further run, with no atom moved. All the others leave it out. In our tests on four compounds of Pb, formation energies lay 0.12 eV per atom below measured enthalpies on average without the coupling, and 0.03 below with it.", "The hull is built from a list of measured and predicted phases of these elements, in the same method. Most of those were relaxed by a learned potential and then loosely by DFT, which in a few left the potential's cell as it was.", "Without spin–orbit coupling, which lowers free atoms of Tl, Pb, Bi and Po, the cohesive energy is too high.", "A label such as O1 counts that element's sites, in the structure's order.", "Our list of phases has no other structure of this formula, so none was compared.", "The gap in r²SCAN is typically 20 to 30% too narrow, by our tests."], "caution": "Some of these results are doubtful; see the notes after them.", "values": {"formation_energy_eV_per_atom": -1.931, "energy_above_hull_meV_per_atom": 10, "cohesive_energy_eV_per_atom": 4.57, "band_gap_eV": 1.62, "gap_is_direct": true, "least_direct_gap_eV": 1.62, "density_g_per_cm3": 6.41, "volume_Å3_per_atom": 14.45, "magnetic_order": "none", "formation_energy_with_spin_orbit_eV_per_atom": -1.871, "band_gap_with_spin_orbit_eV": 1.65, "least_direct_gap_with_spin_orbit_eV": 1.65, "dimensions_of_bonding": 3, "is_polar": false, "nearest_neighbours_Å": {"Ga–O": 1.85, "Bi–O": 2.06, "Sr–O": 2.43}, "neighbours": {"Sr": "9 O (7 at 2.43 to 2.82 and 2 at 3.40 Å) and 1 Ga at 3.33 Å [4 more O at 3.97 to 4.05 Å]", "Bi": "6 O (2 at 2.06, 2 at 2.11 and 2 at 2.12 Å) [BiO₆ octahedron, angles 83 to 97°]", "Ga": "4 O (2 at 1.85 and 2 at 1.86 Å) [GaO₄ tetrahedron, angles 99 to 115°]", "O1": "2 Bi at 2.06 Å (135° apart) and 1 Sr at 2.43 Å", "O2": "1 Ga at 1.85 Å, 1 Bi at 2.12 Å (Ga–O–Bi 125°) and 2 Sr at 2.55 and 2.82 Å", "O3": "1 Ga at 1.86 Å, 1 Bi at 2.11 Å (Ga–O–Bi 137°) and 2 Sr at 2.55 and 3.40 Å"}, "shortest_distances_of_other_pairs_Å": {"Bi–Ga": 3.52, "Sr–Bi": 3.58, "Bi–Bi": 3.8}, "lowest_mixture_of_other_formulas": [{"formula": "Sr2Bi2O7", "space_group": "Imma", "share_of_atoms": 0.688, "formation_energy_eV_per_atom": -1.875, "structure_is_by_analogy": true}, {"formula": "Ga2O3", "space_group": "C2/m", "share_of_atoms": 0.312, "formation_energy_eV_per_atom": -2.087, "structure_is_from": "the Materials Project"}], "energy_above_that_mixture_meV_per_atom": 10}, "structure": {"cell": {"a": 7.015, "b": 9.51, "c": 7.6, "beta": 114.2}, "sites": [["Sr", "4e", 0, 0.3388, 0.25], ["Bi", "4a", 0, 0, 0], ["Ga", "4e", 0, 0.6887, 0.25], ["O", "4e", 0, 0.083, 0.25], ["O", "8f", 0.1067, 0.2041, 0.6089], ["O", "8f", 0.1869, 0.4383, 0.9207]], "relaxed_in": "r²SCAN", "before_relaxation": {"source": "a calculated one from the Alexandria database", "space_group": "C2/c", "cell": {"a": 7.15, "b": 9.643, "c": 7.753, "beta": 114.76}, "sites": [["Sr", "4e", 0, 0.3386, 0.25], ["Bi", "4a", 0, 0, 0], ["Ga", "4e", 0, 0.6893, 0.25], ["O", "4e", 0, 0.0852, 0.25], ["O", "8f", 0.1075, 0.2056, 0.61], ["O", "8f", 0.1849, 0.4401, 0.9181]]}}, "notes_on_the_results": {"notes": ["In a separate calculation of its elastic constants at 0 K, a strain lowered the structure's energy, so it came out mechanically unstable. These values are for it undistorted.", "Through its 9 O, Sr shares edges with 4 Sr, 4 Bi and 3 Ga, and corners with 2 Bi and 2 Ga. Through its 6 O, Bi shares edges with 4 Sr, and corners with 2 Sr, 2 Bi (Bi–O–Bi 135°) and 4 Ga. Through its 4 O, Ga shares edges with 3 Sr, and corners with 2 Sr and 4 Bi.", "The formation energy is relative to fcc Sr (ferromagnetic in r²SCAN, unlike the real metal; the moments lower that metal by about 8 meV per Sr atom), rhombohedral Bi, α-Ga and O₂ molecules.", "No moments survive from a start with parallel spins.", "The band gap is direct, at Γ."]}, "run_times": {"relaxation_and_ground_state": ["The learned potential PET-MAD, first guess at the structure, which DFT may not use (16 atoms): 13 s on 4 vCPUs (AMD EPYC).", "r²SCAN single point, 2 runs (16 atoms): 9 s (30 k-points) and 15 s (45 k-points, spin-polarised) on 4 vCPUs (AMD EPYC).", "r²SCAN single point (16 atoms, 180 k-points): 12 s on 16 vCPUs (AMD EPYC).", "r²SCAN relaxation (16 atoms, 45 k-points, 5 steps): 12 s on 16 vCPUs (AMD EPYC).", "r²SCAN single point with band energies (16 atoms, 45 k-points, bands at 75 k-points): 11 s on 16 vCPUs (AMD EPYC).", "r²SCAN single point with band energies (16 atoms, 45 k-points, bands at 23 k-points): 13 s on 4 vCPUs (AMD EPYC).", "r²SCAN+SOC single point with band energies (16 atoms, 30 k-points, bands at 10 k-points): 11 s on 16 vCPUs (AMD EPYC).", "Together these used 16 vCPU-minutes."]}}